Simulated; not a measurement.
{"formula": "Hf2ZrPd", "space_group": "P4/mmm", "property": "relaxed structure and formation energy", "method": {"name": "r²SCAN", "program": "dft", "known_error": "On alloys and other crystals with few anions or none in our tests, it missed measured formation enthalpies by 0.05 eV per atom and volumes by 1.5% on average. Its competing phases and elements may have used any of our builds. Put on one zero, their energies agreed within 0.13 meV per atom in nine of ten, but about one magnetic run in fifty ended in another state."}, "notes": ["A learned potential took the relaxation's first steps, and DFT finished it. No distortion of lower symmetry was looked for, except any that an order of spins or orbitals brings, so the crystal may be unstable against one.", "The values with spin–orbit coupling rest on a further run, with no atom moved. All the others leave it out.", "The hull is built from a list of measured and predicted phases of these elements, in the same method. Most of those were relaxed by a learned potential and then loosely by DFT, which in a few left the potential's cell as it was.", "In our tests the cohesive energies of 22 transition metals missed by 0.4 eV per atom on average, and a compound carries its elements' errors in proportion.", "The states at the Fermi level are averaged over about 0.1 eV.", "The formation energy is relative to hcp Hf, ω-Zr (lower in r²SCAN than its usual form) and fcc Pd (ferromagnetic in r²SCAN, unlike the real metal; the moments lower that metal by about 10 meV per Pd atom).", "Our list of phases has no other structure of this formula, so none was compared."], "values": {"formation_energy_eV_per_atom": -0.344, "energy_above_hull_meV_per_atom": 47, "cohesive_energy_eV_per_atom": 5.97, "band_gap_eV": 0.0, "states_at_fermi_level_per_eV_per_atom": 0.79, "unenhanced_sommerfeld_coefficient_mJ_per_K2_per_mol_of_atoms": 1.85, "density_g_per_cm3": 11.41, "volume_Å3_per_atom": 20.18, "magnetic_order": "none", "formation_energy_with_spin_orbit_eV_per_atom": -0.345, "band_gap_with_spin_orbit_eV": 0.0, "states_at_fermi_level_with_spin_orbit_per_eV_per_atom": 0.82, "dimensions_of_bonding": 3, "is_polar": false, "nearest_neighbours_Å": {"Hf–Pd": 2.87, "Hf–Zr": 3.11}, "neighbours": {"Hf": "4 Pd at 2.87 Å, 4 Zr at 3.11 Å and 5 Hf (4 at 3.27 and 1 at 3.39 Å)", "Zr": "8 Hf at 3.11 Å and 4 Zr at 3.27 Å [cuboctahedron]", "Pd": "8 Hf at 2.87 Å and 4 Pd at 3.27 Å [distorted cuboctahedron]"}, "shortest_distances_of_other_pairs_Å": {"Zr–Pd": 3.78}, "lowest_mixture_of_other_formulas": [{"formula": "Hf2Pd", "space_group": "I4/mmm", "share_of_atoms": 0.5, "formation_energy_eV_per_atom": -0.514, "structure_is_from": "the Materials Project"}, {"formula": "HfZr2", "space_group": "P6/mmm", "share_of_atoms": 0.25, "formation_energy_eV_per_atom": -0.03, "structure_is_from": "OQMD"}, {"formula": "HfZrPd", "space_group": "I4mm", "share_of_atoms": 0.25, "formation_energy_eV_per_atom": -0.505, "structure_is_from": "Alexandria"}], "energy_above_that_mixture_meV_per_atom": 47}, "structure": {"cell": {"a": 3.27, "c": 7.551}, "sites": [["Hf", "2g", 0, 0, 0.2757], ["Zr", "1c", 0.5, 0.5, 0], ["Pd", "1d", 0.5, 0.5, 0.5]], "relaxed_in": "r²SCAN", "before_relaxation": {"source": "a calculated one from the Alexandria database", "space_group": "P4/mmm", "cell": {"a": 3.252, "c": 7.702}, "sites": [["Hf", "2g", 0, 0, 0.2741], ["Zr", "1c", 0.5, 0.5, 0], ["Pd", "1d", 0.5, 0.5, 0.5]]}}, "notes_on_the_results": {"notes": ["No lower state came from starting with parallel or opposed spins."]}, "run_times": {"relaxation_and_ground_state": ["The learned potential PET-MAD, first guess at the structure, which DFT may not use (4 atoms): 10 s on 4 vCPUs (AMD EPYC).", "r²SCAN single point, 11 runs: from 6 s (4 atoms, 384 k-points, light settings) to 24 s (8 atoms, 256 k-points, spin-polarised, light settings) on 4 vCPUs (AMD EPYC), summing to 2.4 min.", "r²SCAN relaxation (4 atoms, 486 k-points, 6 steps): 20 s on 4 vCPUs (AMD EPYC).", "r²SCAN relaxation (4 atoms, 2,700 k-points, 5 steps): 10 s on 16 vCPUs (AMD EPYC).", "r²SCAN single point with band energies (4 atoms, 576 k-points, bands at 228 k-points): 18 s on 4 vCPUs (AMD EPYC).", "r²SCAN single point with density of states (4 atoms, 2,000 k-points): 19 s on 4 vCPUs (AMD EPYC).", "r²SCAN+SOC single point with density of states (4 atoms, 2,000 k-points): 20 s on 16 vCPUs (AMD EPYC).", "Together these used 22 vCPU-minutes."]}}